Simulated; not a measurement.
{"material": "P6₃/mmc MnAs(10-10) on Cmcm ZrSi₂(010)", "family": "joints between two conductors", "design": {"substrate": "ZrSi2", "film": "MnAs", "fit": 1}, "method": "One abrupt interface between two stoichiometric slabs in vacuum, at 0 K, with the film strained to the substrate. Indices are on the axes of each space group's standard setting. Each crystal was relaxed beforehand in r²SCAN+rVV10 in VASP. The learned potential PET-MAD ranked its faces and endings, and with D3 chose the arrangement, and but for magnetic metals and some other magnets set the film's thinning and inner displacements and each slab's far face, which DFT holds as they are. r²SCAN+rVV10 in our DFT code (PAW, 480 eV, dipole correction) relaxed up to 6 Å on each side of the interface, and the same atoms of each slab alone, for up to three pairs of endings. The values are those of the pair with the highest work of separation less the cost of its two cuts, which is the potential's less what the bare slabs gain in DFT.", "check_against_measurements": {"summary": "The works were compared with published values for 30 pairs. The 6 pairs of solid elements, whose values rest on estimated surface energies, were 0.27 J/m² off (root mean square), but the 24 of a metal on a carbide, nitride or boride, mostly measured as liquid drops and then raised by 28% (the median by which the solid metals' calculated surface energies exceed their liquids' measured surface tensions), were 1.3 J/m² too high on average, and their differences hardly beat predicting none (1.15 against 1.26 J/m²). The work functions of 41 faces, nearly all of elements, were 0.31 eV off, and 0.11 eV too low on average. Works between other compounds, and the distance, are unchecked. About a fifth of the library was added after this comparison: most of its magnets, ordered alloys and semimetals, every crystal of over 24 atoms, and those with Pr, Nd or a noble gas.", "properties": {"work of separation": {"bar": "missed, with an error in a change of 1.18 J/m², against a bar of 0.45 and 1.44 for predicting no change", "least_change_taken_as_resolved": "1.45 J/m²"}, "contact potential": {"bar": "missed, with an error in a change of 0.41 eV, against a bar of 0.30 and 0.82 for predicting no change", "least_change_taken_as_resolved": "0.45 eV"}}}, "warnings": ["r²SCAN often makes a magnetic metal's moments too large, as it may MnAs's.", "Nothing tests how far the two crystals would react in time, or whether this interface could be grown. Other faces, endings or oxygen contents can give very different values."], "substrate": {"formula": "ZrSi2", "space_group": "Cmcm", "lattice_lengths_A": [3.682, 14.811, 3.664], "face": "(010)", "cells_in_the_ending": 1, "outer_planes_before_relaxing": "Zr, Si at 0.8 Å, Si at 2.3 Å", "on_the_relaxed_bare_face": "each element's outermost atom lies at a depth of 0.0 Å for Zr and 0.4 Å for Si", "bare_work_function_eV": 3.39}, "film": {"formula": "MnAs", "space_group": "P6_3/mmc", "lattice_lengths_A": [3.736, 3.736, 5.686], "face": "(10-10)", "cells_in_the_ending": 1, "outer_planes_before_relaxing": "As, Mn₂ at 1.1 Å, As at 2.2 Å", "on_the_relaxed_bare_face": "each element's outermost atom lies at a depth of 0.0 Å for As and 1.1 Å for Mn", "note": "The lattice lengths are the unstrained crystal's, and the bare levels the strained film's.", "bare_work_function_eV": 4.97}, "fit": "2 cells of MnAs(10-10) on 3 of ZrSi₂(010), with [1-210] along [001], in 40.5 Å² and 68 atoms; the film is strained by −1.9% and −2.9% in the plane and +2.6% along its normal", "values": {"work_of_separation_J_per_m2": 2.34, "shortest_distance_across_A": 2.57, "contact_potential_eV": 1.58}, "standard_errors": {}, "definitions": {"work_of_separation_J_per_m2": "The energy to part the interface into two relaxed slabs, with the film still strained.", "shortest_distance_across_A": "The shortest distance between an atom of the substrate and one of the film.", "contact_potential_eV": "The film's work function less the substrate's, on the bare faces that join."}, "search": ["the learned potential PET-MAD, with D3's dispersion, relaxed 30 placings of 3 pairs of endings, and has a work of separation of 2.78 J/m² for this one", "ZrSi₂ ends, before relaxing and in one cell of its face, in Zr, Si at 0.8 Å, Si at 2.3 Å", "MnAs ends, before relaxing and in one cell of its face, in As, Mn₂ at 1.1 Å, As at 2.2 Å", "the potential has no spin, and was given V in place of Mn", "in the search, magnetic MnAs kept its bulk's structure throughout"], "other_endings": ["in the same DFT with ZrSi₂ ending in Si, Zr at 0.8 Å, Si₂ at 2.9 Å, which ranks 0.42 J/m² behind: contact potential +0.73 eV and work of separation 1.78 J/m², with a bare work function of 4.24 eV for ZrSi₂ and Mn–Si nearest across (its joined cell's furthest atom, of Si, moved 0.37 Å)", "in the same DFT with ZrSi₂ ending in Si₂, Zr at 2.1 Å, Si at 2.9 Å, which ranks 0.67 J/m² behind: contact potential −0.46 eV and work of separation 1.65 J/m², with a bare work function of 5.43 eV for ZrSi₂ and As–Si nearest across (its joined cell's furthest atom, of Si, moved 0.40 Å)"], "bonding": "shortest distance across 2.57 Å (As–Si, the film's atom first); contacts within 1.17 times their covalent radii and 0.7 Å of both atoms' shortest: As–Si 2.5 per nm² at 2.57 Å, As–Zr 14.8 per nm² at 2.70–3.02 Å, Mn–Zr 14.8 per nm² at 3.00–3.61 Å", "magnetism": ["bulk MnAs is ferromagnetic, with 3.8 µB on Mn and 3.6 µB for each formula unit, which came lowest from 6 collinear starts in VASP's r²SCAN before it was relaxed, by 61 meV for each magnetic atom; longer and non-collinear orders weren't tried, and the real crystal's may differ", "in our DFT code's spheres, which differ from VASP's, its magnetic atoms nearest the interface have 3.5 to 3.6 µB on Mn, against 3.7 µB on Mn at the bare face; inside the slab they have 3.6 µB on Mn", "with spins started as in the bulk, the joined cell has 56.3 µB, and its parts 58.2"], "moments_of_the_structures_atoms_bohr_magnetons": [-0.0, -0.0, -0.0, -0.0, -0.0, -0.0, -0.0, -0.0, 0.01, -0.01, 0.0, -0.18, -0.0, -0.0, -0.0, 0.0, -0.0, -0.0, -0.0, -0.0, -0.0, 0.0, 0.0, -0.17, -0.0, -0.0, -0.0, 0.0, -0.0, -0.0, -0.0, -0.0, -0.0, -0.01, 0.0, -0.02, -0.22, 3.76, 3.76, -0.16, -0.18, 3.57, 3.58, -0.16, -0.16, 3.54, 3.52, -0.14, -0.18, 3.65, 3.5, -0.03, -0.22, 3.76, 3.76, -0.16, -0.18, 3.58, 3.57, -0.16, -0.16, 3.52, 3.54, -0.16, -0.18, 3.49, 3.65, -0.11], "structure": {"cell_A": [[3.664, 0.0, 0.0], [0.0, 11.046, 0.0], [0.0, 0.0, 40.32]], "symbols": "Si Si Zr Si Si Zr Si Si Zr Si Si Zr Si Si Zr Si Si Zr Si Si Zr Si Si Zr Si Si Zr Si Si Zr Si Si Zr Si Si Zr As Mn Mn As As Mn Mn As As Mn Mn As As Mn Mn As As Mn Mn As As Mn Mn As As Mn Mn As As Mn Mn As", "substrate_atoms": 36, "positions_from_the_learned_potential_A": [[0.91, 1.84, 6.85], [2.75, 0.0, 6.85], [2.75, 1.84, 9.02], [0.91, 11.04, 9.77], [2.75, 3.68, 11.32], [0.92, 1.84, 12.12], [0.92, 3.68, 14.26], [2.75, 1.84, 14.26], [2.75, 0.0, 16.4], [0.92, 1.88, 17.22], [2.75, 1.89, 18.77], [0.92, 3.71, 19.57], [0.91, 5.52, 6.85], [2.75, 3.68, 6.85], [2.75, 5.52, 9.02], [0.91, 3.68, 9.77], [2.75, 7.36, 11.32], [0.92, 5.52, 12.12], [0.92, 7.36, 14.26], [2.75, 5.52, 14.26], [2.75, 3.69, 16.39], [0.92, 5.52, 17.18], [2.75, 5.52, 18.65], [0.92, 7.34, 19.56], [0.91, 9.2, 6.85], [2.75, 7.36, 6.85], [2.75, 9.2, 9.02], [0.91, 7.36, 9.77], [2.75, 11.05, 11.32], [0.92, 9.21, 12.12], [0.92, 11.05, 14.26], [2.75, 9.21, 14.26], [2.75, 7.36, 16.38], [0.92, 9.17, 17.21], [2.75, 9.15, 18.76], [0.92, 11.05, 19.37], [0.92, 8.31, 33.47], [2.75, 9.69, 32.36], [2.75, 6.92, 32.36], [0.92, 5.54, 31.26], [2.75, 8.31, 30.15], [0.92, 9.69, 29.04], [0.92, 6.92, 29.04], [2.75, 5.54, 27.94], [0.92, 8.31, 26.83], [2.75, 9.69, 25.72], [2.75, 6.92, 25.72], [0.92, 5.54, 24.62], [2.75, 8.31, 23.51], [0.92, 9.69, 22.4], [0.92, 6.92, 22.4], [2.75, 5.54, 21.29], [0.92, 2.78, 33.47], [2.75, 4.16, 32.36], [2.75, 1.4, 32.36], [0.92, 0.02, 31.26], [2.75, 2.78, 30.15], [0.92, 4.16, 29.04], [0.92, 1.4, 29.04], [2.75, 0.02, 27.94], [0.92, 2.78, 26.83], [2.75, 4.16, 25.72], [2.75, 1.4, 25.72], [0.92, 0.02, 24.62], [2.75, 2.78, 23.51], [0.92, 4.16, 22.4], [0.92, 1.4, 22.4], [2.75, 0.02, 21.29]], "relaxed_positions_A": [[0.91, 1.84, 6.85], [2.75, 0.0, 6.85], [2.75, 1.84, 9.02], [0.91, 11.04, 9.77], [2.75, 3.68, 11.32], [0.92, 1.84, 12.12], [0.92, 3.68, 14.26], [2.75, 1.84, 14.26], [2.75, 0.0, 16.41], [0.92, 1.87, 17.29], [2.75, 1.89, 18.88], [0.91, 3.75, 19.56], [0.91, 5.52, 6.85], [2.75, 3.68, 6.85], [2.75, 5.52, 9.02], [0.91, 3.68, 9.77], [2.75, 7.36, 11.32], [0.92, 5.52, 12.12], [0.92, 7.36, 14.26], [2.75, 5.52, 14.26], [2.75, 3.67, 16.39], [0.92, 5.52, 17.11], [2.75, 5.52, 18.59], [0.91, 7.3, 19.55], [0.91, 9.2, 6.85], [2.75, 7.36, 6.85], [2.75, 9.2, 9.02], [0.91, 7.36, 9.77], [2.75, 11.05, 11.32], [0.92, 9.21, 12.12], [0.92, 11.05, 14.26], [2.75, 9.21, 14.26], [2.75, 7.38, 16.39], [0.92, 9.18, 17.29], [2.75, 9.16, 18.88], [0.91, 11.05, 19.45], [0.91, 8.3, 33.41], [2.75, 9.68, 32.3], [2.75, 6.92, 32.3], [0.91, 5.54, 31.2], [2.75, 8.3, 30.09], [0.91, 9.68, 28.98], [0.91, 6.92, 28.98], [2.75, 5.54, 27.88], [0.91, 8.3, 26.77], [2.75, 9.69, 25.68], [2.75, 6.93, 25.68], [0.91, 5.54, 24.64], [2.75, 8.3, 23.5], [0.91, 9.59, 22.34], [0.91, 6.88, 22.53], [2.75, 5.53, 21.17], [0.91, 2.78, 33.41], [2.75, 4.16, 32.3], [2.75, 1.4, 32.3], [0.91, 0.01, 31.2], [2.75, 2.78, 30.09], [0.91, 4.16, 28.98], [0.91, 1.4, 28.98], [2.75, 0.01, 27.88], [0.91, 2.78, 26.77], [2.75, 4.15, 25.68], [2.75, 1.38, 25.68], [0.91, 0.02, 24.55], [2.75, 2.77, 23.5], [0.91, 4.2, 22.53], [0.91, 1.49, 22.33], [2.75, 0.01, 21.43]], "largest_force_eV_per_A": 0.034}, "run_times": ["structure search with the learned potential PET-MAD and D3 (68 atoms): 152 s on 16 vCPUs (AMD EPYC).", "r²SCAN+rVV10 relaxation of a slab in our DFT code, 7 runs (32 to 68 atoms): 36 to 566 s each on 16 vCPUs (AMD EPYC, Intel Xeon).", "r²SCAN+rVV10 single point of a slab in our DFT code, 7 runs (32 to 68 atoms): 22 to 421 s each on 16 vCPUs (AMD EPYC)."]}